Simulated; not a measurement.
{"material": "amorphous SiO₂/largely crystalline HfO₂ with an oxide layer of 50% Pm and 50% Sm, at 10.9×10¹⁴ cations/cm²", "family": "thinner and thicker dipole layers between amorphous silica and largely crystalline hafnia", "design": {"dopant": "Pm", "codopant": "Sm", "share": 50, "cations": 12}, "added_cations_1e14_per_cm2": {"Pm": 5.44, "Sm": 5.44}, "method": "Learned potentials made this structure. NEP89 quenched the two films, and PET-MAD relaxed them, and then, with every mass set to 25 u, melted the middle of the stack at 5000 K, held it at 3200 K for 4.5 ps, cooled it to 1400 K in 9 ps and then to 100 K, and relaxed it. r²SCAN in our DFT code at 500 eV (PAW, Γ point, dipole correction) then relaxed it for up to 12 steps, towards 0.12 eV/Å. Atoms tagged 0 stayed where the potentials put them, and those tagged 2 moved as one body. The undoped stacks' and crystalline oxides' values were calculated beforehand in our DFT code, with the same PAW files. A threshold shift is the vacuum step of a blank, which is the same stack with a layer of HfO₂, less this stack's. The learned potential is poor for open 4f shells, so it melted La in place of Pm, and only the DFT relaxation tells the two apart. There Pm is trivalent, with its 4f electrons held in the core, so their levels are left out of the gap. The learned potential is poor for open 4f shells, so it melted Y in place of Sm, and only the DFT relaxation tells the two apart. There Sm is trivalent, with its 4f electrons held in the core, so their levels are left out of the gap. The blank's layer has as many cations as this one. What HSE06 adds to the blank is taken from a blank with eight. No cell was tested for whether bonds still join the silica to the hafnia.", "check_against_measurements": "At this dose the method failed its check. With La, Al and Y, mean shifts from the blank were 0.37 V off, where predicting no shift gives 0.29, though the three came out in the measured order. From the stack with no layer, which wasn't the check's zero, they were 0.20 V off. The measured values were interpolated or scaled from other doses, and the other elements and quantities are unchecked at this one. No measured shift was compared for Pm. No measured shift was compared for Sm.", "limits": "There is no silicon channel, gate metal or fixed charge, and the layer was put at the interface by hand. The potentials have no explicit long-range electrostatics. PET-MAD's energies favour large dipoles more than r²SCAN's do, so it probably exaggerates differences between layers. The slab's free faces can set its gap. The melt's height is fixed by an assumed volume for each oxide, which the added thickness mostly repeats.", "note": "This is one small glass. Its step scatters from glass to glass by 0.6 to 1.2 V, depending on the layer, so only the mean of many is a prediction. A state's shares are as our DFT code divides it among the atoms, and another division would give other shares.", "caution": "Some of these results are doubtful; see the notes after them.", "zero_of_the_shifts": "The blank only adds HfO₂ to HfO₂, which should shift nothing, yet its vacuum step lies 0.41 ± 0.05 V from that of the stack with no layer, for an unknown cause. So the zero of these shifts is unsure by about that much, and those from the blank were mostly more negative than the measured ones.", "threshold_shift_of_all_cells_V": {"mean": -0.766, "standard_error": 0.071, "cells": 128, "mean_from_the_stack_with_no_layer": -0.356}, "r2SCAN": {"vacuum_step_hafnia_less_silica_eV": -1.009, "slab_gap_eV": 4.041, "highest_filled_state_shares": {"Si": 0.0, "O": 0.95, "Hf": 0.01, "Sm": 0.02, "Pm": 0.02}, "lowest_empty_state_shares": {"Si": 0.0, "O": 0.42, "Hf": 0.57, "Sm": 0.0, "Pm": 0.0}, "threshold_shift_V": -0.654, "largest_force_left_eV_per_angstrom": 0.098, "dopants": {"Pm": {"effective_coordination_number": 5.43, "oxygen_bond_angstrom": 2.383, "share_of_its_oxygens_on_Si": 0.33, "share_of_its_oxygens_on_Hf": 0.54}, "Sm": {"effective_coordination_number": 5.1, "oxygen_bond_angstrom": 2.305, "share_of_its_oxygens_on_Si": 0.46, "share_of_its_oxygens_on_Hf": 0.46}}, "Si_O_Si_bridges": 40, "oxygens_on_one_Si": 16, "O_O_bonds": 0}, "structure_from_the_learned_potentials": {"cell_angstrom": [10.5, 10.5, 31.0], "elements": "Si O O Si O O O O O O O O O O Si O O O O Si O Si O Si O O O Si O O Si O Si Si O O O O O Si O O Si Si Si Si Si O O O O O O Si Si O O O Si Si Si Si O O O O O O Si Si O O O O O Hf O O Hf Hf O O O Hf Hf O Hf O Hf O O Hf O O O O O O O O O O Hf Hf O Hf O Hf Hf Hf O O Hf O O O O O O O O Hf O O O O O O Hf O O Hf O Hf Hf O Hf O Hf Hf Hf O O O O O O O Sm O O O O Pm O Pm O Sm O Sm O Pm Sm Sm O O Pm Pm O Sm Pm O O O", "tags": "011000001100101101111111010100100110011011101011111001101100001100000110122221121212221222111222221221211121111121112211121121211222111122212122111111111111111111111111111111", "positions_angstrom": [[5.218, 5.362, 8.066], [3.076, 1.539, 12.535], [8.348, 3.722, 9.551], [4.324, 3.213, 6.177], [1.137, 1.319, 5.992], [6.629, 0.207, 6.195], [0.399, 10.289, 8.147], [4.559, 6.758, 7.507], [2.331, 6.322, 14.326], [4.154, 9.123, 19.38], [2.836, 3.386, 5.535], [2.194, 7.564, 6.722], [0.933, 8.599, 10.128], [7.838, 1.337, 8.312], [0.969, 3.053, 9.237], [9.008, 6.196, 10.186], [4.456, 1.588, 6.305], [8.982, 9.31, 9.734], [2.977, 4.596, 16.668], [8.796, 10.176, 11.099], [5.149, 5.321, 9.694], [4.183, 10.052, 9.46], [3.093, 0.605, 9.996], [6.387, 2.836, 12.814], [0.028, 6.51, 5.574], [8.657, 1.255, 10.771], [10.154, 7.907, 7.728], [0.762, 8.685, 11.758], [5.563, 3.87, 5.301], [4.366, 4.037, 7.599], [3.052, 1.896, 10.986], [4.326, 9.26, 6.354], [7.028, 4.199, 6.002], [9.388, 4.962, 9.212], [2.027, 9.01, 12.625], [3.38, 8.829, 8.719], [7.637, 2.713, 6.211], [5.915, 4.142, 11.953], [8.383, 1.334, 18.252], [1.472, 2.885, 6.271], [4.157, 2.961, 10.443], [7.976, 7.012, 12.558], [9.221, 6.775, 16.332], [0.607, 7.782, 6.404], [3.405, 7.706, 19.121], [0.201, 0.11, 6.525], [9.192, 6.344, 11.822], [3.473, 5.039, 11.94], [0.161, 7.166, 12.093], [7.478, 9.771, 11.946], [5.121, 9.701, 10.743], [1.792, 2.91, 7.863], [9.182, 0.542, 6.214], [4.63, 4.42, 10.981], [8.69, 2.131, 9.41], [9.522, 5.233, 7.624], [7.961, 2.886, 13.056], [10.198, 2.145, 8.878], [10.381, 8.952, 8.96], [7.81, 1.194, 6.71], [5.103, 0.162, 6.747], [3.623, 8.076, 7.293], [0.426, 4.547, 9.616], [10.062, 9.806, 12.067], [5.194, 0.178, 8.354], [0.514, 9.245, 5.69], [6.644, 5.122, 7.298], [0.252, 3.848, 5.798], [9.777, 5.136, 6.036], [5.938, 10.323, 11.998], [1.628, 2.62, 10.637], [8.309, 4.967, 5.315], [1.432, 10.139, 19.447], [5.447, 8.444, 23.875], [5.448, 5.725, 23.69], [1.95, 6.979, 25.272], [1.949, 5.726, 23.69], [2.418, 7.924, 17.836], [10.346, 1.008, 18.828], [5.445, 1.724, 25.264], [0.638, 3.952, 14.468], [3.695, 0.431, 25.628], [2.562, 2.576, 18.896], [7.196, 9.562, 24.161], [0.197, 4.316, 24.178], [1.944, 3.199, 23.882], [8.374, 6.651, 21.891], [7.194, 2.871, 25.698], [8.944, 1.724, 25.266], [8.947, 3.202, 23.885], [7.353, 9.76, 22.052], [9.143, 3.919, 14.31], [10.473, 7.044, 21.607], [7.196, 8.126, 25.694], [1.94, 0.475, 23.677], [8.951, 5.73, 23.696], [8.944, 0.477, 23.677], [1.949, 8.446, 23.874], [6.04, 0.505, 17.931], [0.195, 2.87, 25.699], [5.445, 0.473, 23.676], [8.128, 2.113, 20.869], [3.697, 4.314, 24.17], [1.673, 3.067, 20.663], [0.34, 4.323, 21.893], [4.76, 2.321, 21.783], [3.698, 8.127, 25.693], [1.623, 6.01, 21.61], [8.989, 0.404, 21.585], [7.774, 9.841, 17.884], [10.407, 3.184, 19.241], [6.723, 8.743, 19.194], [5.448, 6.978, 25.273], [7.678, 4.737, 21.956], [8.813, 6.145, 19.999], [3.78, 9.513, 22.01], [7.194, 0.429, 25.633], [3.7, 5.682, 25.645], [7.608, 10.123, 15.854], [8.643, 5.477, 15.532], [5.285, 3.336, 20.238], [3.698, 9.562, 24.157], [3.444, 3.975, 22.05], [0.847, 1.448, 17.138], [7.198, 5.682, 25.651], [7.519, 4.096, 19.013], [8.948, 8.448, 23.883], [0.178, 9.676, 22.101], [1.973, 10.305, 21.397], [5.447, 3.198, 23.879], [0.205, 5.683, 25.654], [1.944, 1.724, 25.265], [0.376, 1.423, 20.966], [5.657, 9.288, 20.897], [6.578, 2.156, 19.084], [9.891, 9.759, 17.529], [0.199, 9.564, 24.159], [0.192, 0.429, 25.634], [8.95, 6.981, 25.279], [8.853, 3.963, 20.411], [7.197, 4.316, 24.176], [6.618, 7.339, 21.253], [3.695, 2.872, 25.694], [0.202, 8.127, 25.692], [4.221, 0.713, 15.709], [9.137, 9.924, 19.857], [5.361, 9.701, 13.37], [0.069, 6.376, 17.196], [6.183, 1.529, 15.923], [9.764, 7.895, 15.265], [9.072, 2.392, 15.549], [5.669, 0.839, 20.626], [5.977, 1.44, 12.042], [10.048, 0.266, 15.454], [4.496, 6.484, 18.964], [0.872, 3.848, 16.98], [1.845, 9.77, 15.514], [6.824, 6.542, 19.05], [8.097, 7.454, 17.33], [1.416, 5.211, 12.759], [5.557, 6.741, 15.065], [4.316, 5.046, 14.703], [3.274, 10.374, 13.866], [1.514, 7.639, 15.772], [2.364, 7.556, 20.426], [5.537, 3.014, 17.525], [7.059, 8.112, 14.317], [0.12, 8.012, 19.217], [2.0, 4.982, 19.926], [3.961, 4.25, 18.571], [3.128, 0.281, 17.608], [5.658, 2.953, 14.268], [9.684, 4.942, 12.474], [2.984, 1.556, 21.344]]}, "structure_after_r2SCAN": {"cell_angstrom": [10.5, 10.5, 31.0], "elements": "Si O O Si O O O O O O O O O O Si O O O O Si O Si O Si O O O Si O O Si O Si Si O O O O O Si O O Si Si Si Si Si O O O O O O Si Si O O O Si Si Si Si O O O O O O Si Si O O O O O Hf O O Hf Hf O O O Hf Hf O Hf O Hf O O Hf O O O O O O O O O O Hf Hf O Hf O Hf Hf Hf O O Hf O O O O O O O O Hf O O O O O O Hf O O Hf O Hf Hf O Hf O Hf Hf Hf O O O O O O O Sm O O O O Pm O Pm O Sm O Sm O Pm Sm Sm O O Pm Pm O Sm Pm O O O", "tags": "011000001100101101111111010100100110011011101011111001101100001100000110122221121212221222111222221221211121111121112211121121211222111122212122111111111111111111111111111111", "positions_angstrom": [[5.218, 5.362, 8.066], [3.024, 1.578, 12.449], [8.339, 3.674, 9.499], [4.324, 3.213, 6.177], [1.137, 1.319, 5.992], [6.629, 0.207, 6.195], [0.399, 10.289, 8.147], [4.559, 6.758, 7.507], [2.426, 6.11, 13.911], [4.191, 8.937, 19.073], [2.836, 3.386, 5.535], [2.194, 7.564, 6.722], [0.906, 8.535, 10.125], [7.838, 1.337, 8.312], [0.974, 3.09, 9.231], [8.863, 6.168, 10.123], [4.456, 1.588, 6.305], [8.978, 9.325, 9.686], [2.983, 4.304, 16.29], [8.792, 10.13, 11.08], [5.257, 5.292, 9.676], [4.169, 10.046, 9.444], [3.064, 0.603, 9.953], [6.354, 2.623, 12.735], [0.028, 6.51, 5.574], [8.62, 1.222, 10.803], [10.154, 7.907, 7.728], [0.655, 8.511, 11.748], [5.563, 3.87, 5.301], [4.366, 4.037, 7.599], [3.123, 1.919, 10.909], [4.326, 9.26, 6.354], [7.028, 4.199, 6.002], [9.328, 4.947, 9.192], [1.91, 8.728, 12.655], [3.38, 8.829, 8.719], [7.637, 2.713, 6.211], [6.264, 3.848, 11.671], [8.561, 1.023, 17.868], [1.472, 2.885, 6.271], [4.32, 2.844, 10.318], [7.829, 6.806, 12.54], [9.306, 6.537, 16.047], [0.607, 7.782, 6.404], [3.468, 7.504, 18.808], [0.201, 0.11, 6.525], [9.043, 6.186, 11.772], [3.802, 4.832, 11.945], [0.004, 7.01, 11.991], [7.486, 9.596, 11.836], [5.04, 9.574, 10.726], [1.792, 2.91, 7.863], [9.182, 0.542, 6.214], [4.881, 4.262, 10.902], [8.694, 2.092, 9.432], [9.522, 5.233, 7.624], [7.827, 2.432, 13.36], [10.245, 2.094, 9.012], [10.381, 8.952, 8.96], [7.81, 1.194, 6.71], [5.103, 0.162, 6.747], [3.623, 8.076, 7.293], [0.386, 4.569, 9.612], [10.041, 9.724, 12.06], [5.194, 0.178, 8.354], [0.514, 9.245, 5.69], [6.644, 5.122, 7.298], [0.252, 3.848, 5.798], [9.777, 5.136, 6.036], [5.955, 10.087, 11.961], [1.772, 2.813, 10.599], [8.309, 4.967, 5.315], [1.509, 9.818, 19.112], [5.598, 8.1, 23.516], [5.599, 5.381, 23.331], [2.101, 6.635, 24.913], [2.1, 5.382, 23.331], [2.48, 7.719, 17.531], [10.474, 0.72, 18.545], [5.596, 1.38, 24.904], [0.742, 3.87, 14.15], [3.846, 0.087, 25.269], [2.727, 2.208, 18.578], [7.347, 9.218, 23.801], [0.348, 3.972, 23.819], [2.095, 2.855, 23.522], [8.506, 6.327, 21.522], [7.345, 2.527, 25.339], [9.095, 1.38, 24.907], [9.098, 2.858, 23.526], [7.509, 9.422, 21.711], [9.254, 3.697, 14.113], [10.589, 6.736, 21.252], [7.347, 7.782, 25.335], [2.091, 0.131, 23.318], [9.102, 5.386, 23.337], [9.095, 0.133, 23.318], [2.1, 8.102, 23.515], [6.211, 0.239, 17.606], [0.346, 2.526, 25.34], [5.596, 0.129, 23.317], [8.371, 1.788, 20.474], [3.848, 3.97, 23.811], [1.868, 2.726, 20.354], [0.49, 3.999, 21.553], [4.932, 1.969, 21.432], [3.849, 7.783, 25.334], [1.73, 5.708, 21.264], [9.14, 0.062, 21.243], [7.898, 9.538, 17.568], [10.6, 2.887, 18.878], [6.772, 8.458, 18.832], [5.599, 6.634, 24.914], [7.844, 4.407, 21.578], [8.962, 5.864, 19.627], [3.943, 9.148, 21.679], [7.345, 0.085, 25.274], [3.851, 5.338, 25.286], [7.789, 9.871, 15.518], [8.737, 5.171, 15.357], [5.475, 3.012, 19.92], [3.849, 9.218, 23.797], [3.594, 3.588, 21.703], [1.02, 1.116, 16.889], [7.349, 5.338, 25.291], [7.738, 3.765, 18.643], [9.099, 8.104, 23.523], [0.327, 9.352, 21.742], [2.141, 9.933, 21.028], [5.598, 2.854, 23.52], [0.356, 5.339, 25.294], [2.095, 1.38, 24.906], [0.548, 1.108, 20.642], [5.805, 8.971, 20.555], [6.764, 1.864, 18.746], [10.03, 9.396, 17.232], [0.35, 9.22, 23.799], [0.343, 0.085, 25.274], [9.101, 6.637, 24.92], [9.055, 3.669, 20.038], [7.348, 3.972, 23.816], [6.756, 7.027, 20.894], [3.846, 2.528, 25.335], [0.353, 7.783, 25.333], [4.262, 0.499, 15.52], [9.238, 9.582, 19.517], [5.437, 9.412, 13.326], [0.118, 6.19, 16.962], [6.27, 1.313, 15.568], [9.793, 7.608, 14.914], [9.63, 2.232, 15.376], [5.888, 0.516, 20.314], [5.908, 1.199, 12.036], [10.16, -0.022, 15.279], [4.54, 6.283, 18.686], [0.933, 3.418, 16.607], [1.873, 9.62, 15.321], [6.909, 6.199, 18.634], [8.114, 7.267, 16.911], [1.473, 4.949, 12.35], [5.561, 6.546, 15.108], [4.276, 4.925, 14.465], [3.294, 10.258, 13.667], [1.582, 7.405, 15.41], [2.402, 7.328, 20.094], [5.754, 2.786, 17.204], [7.044, 7.888, 14.322], [0.26, 7.747, 18.886], [2.17, 4.661, 19.63], [4.066, 3.984, 18.206], [3.117, -0.024, 17.349], [5.4, 2.901, 14.003], [9.528, 4.713, 12.268], [3.173, 1.174, 20.965]]}, "notes_on_the_results": {"known_limit": "Where our DFT code holds a lanthanide's 4f shell in the core, it uses pslibrary's PAW files with an added f projector. That projector was set by agreement with VASP, so a repeat in VASP isn't wholly independent. "}, "run_times": ["melt and quench of 2 cells with the learned potential PET-MAD, 64 runs (174 atoms): 3,325 to 5,804 s each on 4 vCPUs (AMD EPYC, Intel Xeon).", "r²SCAN relaxation in our DFT code, 128 runs (174 atoms): 193 to 1,130 s each on 16 vCPUs (AMD EPYC, Intel Xeon).", "HSE06 single point in our DFT code, 4 runs (174 atoms): 570 to 1,102 s each on 16 vCPUs (AMD EPYC, Intel Xeon)."]}